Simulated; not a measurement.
{"formula": "CaZrF6", "space_group": "Cmme", "property": "band gap", "method": {"name": "HSE06, without phonons or spin–orbit coupling, but for the values that name the coupling", "program": "dft"}, "notes": ["Coordinates of k are in the reciprocal axes of the conventional cell."], "caution": "The crystal's structure or ground state is in some doubt; see the notes after the results.", "structure": {"cell": {"a": 7.502, "b": 10.551, "c": 5.171}, "sites": [["Ca", "4g", 0, 0.25, 0.4692], ["Zr", "4a", 0.25, 0, 0], ["F", "8m", 0, 0.0845, 0.1594], ["F", "16o", 0.1818, 0.1289, 0.7291]], "relaxed_in": "r²SCAN", "starting_structure": "a calculated one from the Open Quantum Materials Database"}, "values": {"band_gap_eV": 8.64, "gap_type": "direct", "valence_top_at": "zone-boundary point k = (0, 1, 0)", "conduction_bottom_at": "zone-boundary point k = (0, 1, 0)", "least_direct_gap_eV": 8.64, "band_gap_with_spin_orbit_eV": 8.63}, "ground_state": {"method": "r²SCAN", "program": "dft", "energy_above_hull_meV_per_atom": 18, "band_gap_eV": 7.1, "magnetic_order": "none"}, "notes_on_the_results": {"notes": ["The gap with spin–orbit coupling is HSE06's, less the 0.01 eV that the coupling takes from the gap in r²SCAN on this structure.", "The remaining notes are on the crystal's structure and ground state.", "The crystal lies 18 meV per atom above another structure of this formula, one from our own calculations in space group P2_1/m."], "on_the_method": {"known_error": "In our tests on 19 halides to which it gave over 6 eV, HSE06 was 2 eV narrower than the measured gap on average."}}, "run_times": {"this_property": ["HSE06 single point with band energies (16 atoms, 36 k-points, bands at 5 k-points): 18 s on 16 vCPUs (AMD EPYC).", "r²SCAN+SOC single point with band energies (16 atoms, 54 k-points, with a search for the band edges over many further k-points): 12 s on 16 vCPUs (AMD EPYC).", "Together these used 8.0 vCPU-minutes.", "Of these, the runs added for a study of the band edges with spin–orbit coupling (methods run: r²SCAN+SOC) used 3.2 vCPU-minutes.", "A calculation may also rest on runs that weren't added for it."]}}